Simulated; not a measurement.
{"formula": "CaMnO3", "space_group": "I4/mcm", "property": "band gap and magnetic moments under pressure", "method": {"name": "r²SCAN+U (U = 1.7 eV on Mn), from cells of slightly less and more volume with the shape and atoms relaxed, at 0 K", "program": "dft", "known_error": "In our tests of r²SCAN on nine mostly stiff crystals without moments, the gap's dE/d ln V was on average 1.0 eV from the measured one and its dE/dP 7 meV per GPa, though a soft crystal's error per GPa can be many times that, and those tests say nothing of a magnet's slopes."}, "notes": ["The remaining notes are on the crystal's structure and ground state.", "In our tests on oxides, the gap in r²SCAN with a U missed measured ones by 0.5 eV on average, and was about as often too wide as too narrow.", "r²SCAN+U can choose the wrong magnetic order, or give one to a crystal that really has none."], "caution": "Some of these results are doubtful; see the notes after them.", "structure": {"cell": {"a": 5.216, "c": 7.57}, "sites": [["Ca", "4b", 0, 0.5, 0.25], ["Mn", "4c", 0, 0, 0], ["O", "4a", 0, 0, 0.25], ["O", "8h", 0.1959, 0.6959, 0]], "relaxed_in": "r²SCAN+U (U = 1.7 eV on Mn)", "starting_structure": "a calculated one from the Open Quantum Materials Database"}, "values": {"gap_slope_with_pressure_meV_per_GPa": 32.5, "gap_slope_with_log_volume_eV": -6.31, "least_direct_gap_slope_with_log_volume_eV": -6.15, "log_moment_slope_with_log_volume": 0.48, "hydrostatic_bulk_modulus_GPa": 194}, "measured": ["Measured on CaMnO3 (orthorhombic perovskite, Pnma): bulk modulus 173.4 GPa (powder, synchrotron XRD in diamond anvil cell).", "Measured on CaMnO3 (orthorhombic perovskite, Pnma): bulk modulus 195 GPa (300 K, synchrotron powder XRD in diamond anvil cell)."], "ground_state": {"method": "r²SCAN+U", "program": "dft", "energy_above_hull_meV_per_atom": 27, "band_gap_eV": 1.1, "magnetic_order": "antiferromagnetic"}, "notes_on_the_results": {"notes": ["With 2% less and more volume (steps of 0.02 in ln V), and the shape and atoms relaxed, in the same magnetic order, the pressure changes by +4.07 and −3.71 GPa, which is a bulk modulus of 194 GPa. Each 1% of volume changes a by 0.36% and c by 0.27%.", "The r²SCAN+U gap changes by +127 meV when squeezed and by −125 meV when stretched, so dE/d ln V is −6.31 eV and dE/dP is 32.5 meV per GPa.", "The least direct gap changes by +123 meV when squeezed and by −123 meV when stretched, so its dE/d ln V is −6.15 eV and its dE/dP is 31.6 meV per GPa.", "The integral of the spin density's size, which is 0.62 μB per atom, changes by −0.93% when squeezed and by +1.00% when stretched, so d ln m/d ln V is 0.48.", "A small strain leads to a lower energy, so the structure may be unstable, and these results are for it with its symmetry kept.", "The remaining notes are on the crystal's structure and ground state.", "Another structure of this formula, one from the Materials Project in space group Pnma, lies 15 meV per atom below the crystal."]}, "run_times": {"this_property": ["r²SCAN+U relaxation in a fixed cell, 6 runs (20 atoms, 192 k-points, spin-polarised): from 12 s (2 steps) to 39 s (4 steps) on 16 vCPUs, summing to 2.3 min.", "r²SCAN+U single point with band energies, 3 runs (20 atoms, 192 k-points, bands at 40 k-points, spin-polarised): 10 to 20 s each on 16 vCPUs, summing to 40 s.", "Together these used 47 vCPU-minutes."]}}